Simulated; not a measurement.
{"series": "W(CH2)* → W* + CH2*, on the clean faces of conductors", "what_changes": "the face", "about": "These values are gathered from the members' own records, and the series may have further members that aren't given here. A pair of members is compared in the methods that have both. The methods disagree on it if two put it in opposite orders, each by more than any stated margin, and it's otherwise too close to tell if one is within that margin. Signs are counted likewise. A percentage is null where the mean size is within the margin. Agreement between methods doesn't show that they're right.", "quantities": [{"quantity": "the reaction's energy, in eV", "methods_and_checks": ["Plane-wave PAW DFT. rev-vdW-DF2 made the structures and vibrations, from starts that learned potentials proposed, and r²SCAN+rVV10, optB88-vdW and RPBE are single points on those structures. optB88-vdW is close kin to rev-vdW-DF2, so their agreement shows little, and RPBE has no dispersion, so it binds large fragments too weakly. A star marks what is adsorbed. Each fragment is alone in its cell on a clean face, where a film that grows is crowded and rough. Energies are electronic, with no zero-point energy unless they say so. Against 9 binding energies of H, O and small molecules on Ru, Rh and Ir, derived from measurements, the mean absolute error was 0.33 eV (29% of the mean size) in rev-vdW-DF2, 0.49 (43%) in r²SCAN+rVV10, 0.33 (29%) in optB88-vdW and 0.29 (25%) in RPBE. In rev-vdW-DF2, all of them were too strong. RPBE's error is mostly that of NH₃ and two alkanes, which it binds too weakly or not at all. In rev-vdW-DF2, 7 differences between them of over 0.2 eV (0.61 on average) were 25% off, and 100% had the right sign. So rev-vdW-DF2 missed our pass mark (0.2 eV and 25%, with differences under 50% off and 85% right in sign). Trends between faces are barely tested. No measured case had a halogen, a precursor or a large ligand, or was on Mo or a compound. In all 26 whole reactions that were checked against tabulated enthalpies (of metal halides, carbonyls and RuO₄), all four methods put the way from the gaseous precursor to the film too far uphill, by a mean 1.6 to 1.9 eV a molecule (47% to 57% of the mean size). Their spread doesn't show this error, and how it's shared among the steps is unknown."], "members": [{"member": "W(110)", "rev-vdW-DF2": -0.39, "r²SCAN+rVV10": -0.41, "optB88-vdW": -0.41, "RPBE": -0.43}, {"member": "tetragonal WSi₂(112)", "note": "CH2* moves distant atoms of the slab by up to 0.41 Å, so its energy may include a change of the face itself.", "rev-vdW-DF2": 0.44, "r²SCAN+rVV10": 0.47, "optB88-vdW": 0.43, "RPBE": 0.54}], "agreement": {"margin": 0.05, "all methods but RPBE": {"on_each_member's_sign": {"agree": 2, "disagree": 0}, "on_each_pair's_order": {"agree": 1, "disagree": 0}}, "all methods": {"on_each_member's_sign": {"agree": 2, "disagree": 0}, "on_each_pair's_order": {"agree": 1, "disagree": 0}}, "r²SCAN+rVV10 against rev-vdW-DF2": {"on_each_member's_sign": {"agree": 2, "disagree": 0}, "on_each_pair's_order": {"agree": 1, "disagree": 0}, "mean_difference": 0.005, "mean_absolute_difference_as_percent_of_the_mean_size": 6.0, "mean_absolute_difference_in_changes_between_members_as_percent_of_their_mean_size": 6.0}, "optB88-vdW against rev-vdW-DF2": {"on_each_member's_sign": {"agree": 2, "disagree": 0}, "on_each_pair's_order": {"agree": 1, "disagree": 0}, "mean_difference": -0.015, "mean_absolute_difference_as_percent_of_the_mean_size": 3.6, "mean_absolute_difference_in_changes_between_members_as_percent_of_their_mean_size": 1.2}, "RPBE against rev-vdW-DF2": {"on_each_member's_sign": {"agree": 2, "disagree": 0}, "on_each_pair's_order": {"agree": 1, "disagree": 0}, "mean_difference": 0.03, "mean_absolute_difference_as_percent_of_the_mean_size": 16.9, "mean_absolute_difference_in_changes_between_members_as_percent_of_their_mean_size": 16.9}}}, {"quantity": "the barrier, as the rise from the reactants to the highest of them, the top and the products, in eV", "methods_and_checks": ["Plane-wave PAW DFT. rev-vdW-DF2 made the structures and vibrations, from starts that learned potentials proposed, and r²SCAN+rVV10, optB88-vdW and RPBE are single points on those structures. optB88-vdW is close kin to rev-vdW-DF2, so their agreement shows little, and RPBE has no dispersion, so it binds large fragments too weakly. A star marks what is adsorbed. Each fragment is alone in its cell on a clean face, where a film that grows is crowded and rough. Energies are electronic, with no zero-point energy unless they say so. Against 15 barriers of small molecules on Ru, Rh, Ir and NiAl, derived from measurements (three are those of functionals that match molecular beams, one of them RPBE), the mean absolute error was 0.41 eV (46% of the mean size) in rev-vdW-DF2, 0.50 (55%) in r²SCAN+rVV10, 0.35 (39%) in optB88-vdW and 0.16 (18%) in RPBE. On average rev-vdW-DF2 put the 7 from the gas 0.56 eV (77%) too low, the 5 splittings on the surface 0.29 eV (31%) too low and the 3 recombinations 0.28 eV (22%) too high. In rev-vdW-DF2, 29 differences between them of over 0.2 eV (0.87 on average) were 58% off, and 86% had the right sign. So rev-vdW-DF2 missed our pass mark (0.2 eV and 25%, with differences under 50% off and 85% right in sign). RPBE met it. Trends between faces are barely tested. No measured case had a halogen, a precursor or a large ligand, or was on Mo or a silicide. In all 26 whole reactions that were checked against tabulated enthalpies (of metal halides, carbonyls and RuO₄), all four methods put the way from the gaseous precursor to the film too far uphill, by a mean 1.6 to 1.9 eV a molecule (47% to 57% of the mean size). Their spread doesn't show this error, and how it's shared among the steps is unknown."], "members": [{"member": "W(110)", "rev-vdW-DF2": 0.22, "r²SCAN+rVV10": 0.2, "optB88-vdW": 0.21, "RPBE": 0.22}, {"member": "tetragonal WSi₂(112)", "note": "CH2* moves distant atoms of the slab by up to 0.41 Å, so its energy may include a change of the face itself.", "rev-vdW-DF2": 1.32, "r²SCAN+rVV10": 1.5, "optB88-vdW": 1.34, "RPBE": 1.42}], "agreement": {"margin": 0.05, "all methods but RPBE": {"on_each_member's_sign": {"agree": 2, "disagree": 0}, "on_each_pair's_order": {"agree": 1, "disagree": 0}}, "all methods": {"on_each_member's_sign": {"agree": 2, "disagree": 0}, "on_each_pair's_order": {"agree": 1, "disagree": 0}}, "r²SCAN+rVV10 against rev-vdW-DF2": {"on_each_member's_sign": {"agree": 2, "disagree": 0}, "on_each_pair's_order": {"agree": 1, "disagree": 0}, "mean_difference": 0.08, "mean_absolute_difference_as_percent_of_the_mean_size": 13.0, "mean_absolute_difference_in_changes_between_members_as_percent_of_their_mean_size": 18.2}, "optB88-vdW against rev-vdW-DF2": {"on_each_member's_sign": {"agree": 2, "disagree": 0}, "on_each_pair's_order": {"agree": 1, "disagree": 0}, "mean_difference": 0.005, "mean_absolute_difference_as_percent_of_the_mean_size": 1.9, "mean_absolute_difference_in_changes_between_members_as_percent_of_their_mean_size": 2.7}, "RPBE against rev-vdW-DF2": {"on_each_member's_sign": {"agree": 2, "disagree": 0}, "on_each_pair's_order": {"agree": 1, "disagree": 0}, "mean_difference": 0.05, "mean_absolute_difference_as_percent_of_the_mean_size": 6.5, "mean_absolute_difference_in_changes_between_members_as_percent_of_their_mean_size": 9.1}}}]}